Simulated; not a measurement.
{"formula": "Ti2Fe2Rh2InAl", "space_group": "P-4m2", "property": "altermagnetism and spin splitting", "method": {"name": "r²SCAN", "program": "The DFT code and BoltzTraP2 26.3.1", "known_error": "Its classing of a given order agreed with a second analysis for all 137 antiferromagnets in our tests, and r²SCAN overstated the largest splitting by 40% in the one metal that we set against photoemission (Yang et al., arXiv:2405.12575)."}, "notes": ["In the calculated order, spins are opposed in all of the Fe–Fe pairs at 4.25 Å and in none at 4.35 Å. The real crystal's pattern can be another.", "The remaining notes are on the crystal's structure and ground state.", "r²SCAN puts the magnetic metals Cr, Fe and Co too low in energy beside many of their compounds, so one that has been made can seem unstable, most of all where that element is among its competing phases.", "r²SCAN can give a metal moments that are too large, or that the real one lacks, and can choose the wrong order."], "structure": {"cell": {"a": 4.354, "c": 6.099}, "sites": [["Ti", "1a", 0, 0, 0], ["Ti", "1c", 0.5, 0.5, 0.5], ["Fe", "2g", 0, 0.5, 0.26], ["Rh", "2g", 0, 0.5, 0.7298], ["In", "1b", 0.5, 0.5, 0], ["Al", "1d", 0, 0, 0.5]], "relaxed_in": "r²SCAN", "starting_structure": "a calculated one from the Open Quantum Materials Database"}, "values": {"is_altermagnet": true, "largest_spin_moment_within_a_sphere_μB": 2.5, "wave_type": "d", "mean_splitting_in_the_top_1_eV_of_filled_states_eV": 0.111, "mean_splitting_in_the_bottom_1_eV_of_empty_states_eV": 0.11, "largest_splitting_in_those_filled_states_eV": 0.809, "largest_spin_polarisation_of_a_current_percent": 29, "is_clearly_below_other_sorts_of_order": false}, "ground_state": {"method": "r²SCAN", "program": "dft", "energy_above_hull_meV_per_atom": 101, "magnetic_order": "antiferromagnetic"}, "notes_on_the_results": {"notes": ["It is an altermagnet, of d-wave type. No translation or inversion takes one spin's atoms to the other's, but a fourfold rotoinversion does. So the two spins' bands are split, with a sign that changes across two surfaces through Γ. Of the orders that were searched, the best that isn't an altermagnet lies 40 meV per Fe higher. An order that alternates from cell to cell is no altermagnet. For each of the 5 distinct ways to double the cell, the one that is most like this order was also run, with no atom moved from this order's own relaxed structure. The one that alternates across the (111) planes couldn't be compared, since a run failed or didn't keep the moments. So the altermagnet isn't ranked against other sorts of order.", "The splittings leave out spin–orbit coupling, and are between each band and the same band of the other spin at its k-point. A mean splitting is over a mesh of 1,009 k-points that is skewed to keep off the planes where symmetry allows no splitting. The largest splitting found in the top 1 eV of the filled states is 0.81 eV, between −0.32 and +0.49 eV from the Fermi level, at a point near k = (0.27, 0, 0). Bands are paired in order of energy, which understates a splitting where they cross. By BoltzTraP2, at 300 K and with one relaxation time for both spins, a current is polarised by up to 29%, one way along [0 1 0] and the other way along [1 0 0]. Here k is in the reciprocal axes of the conventional cell."]}, "run_times": {"this_property": ["r²SCAN single point with band energies (8 atoms, 768 k-points, bands at 504 k-points, spin-polarised): 39 s on 16 vCPUs (AMD EPYC).", "BoltzTraP2, band interpolation and Boltzmann transport for one spin (8 atoms, 6 bands, 288 irreducible k-points): 3 s on 16 vCPUs (AMD EPYC).", "r²SCAN single point (8 atoms, 432 k-points, spin-polarised): 47 s on 4 vCPUs (AMD EPYC).", "r²SCAN single point, 5 runs (16 atoms, spin-polarised): from 20 s to 1.7 min (both of those: 216 k-points) on 16 vCPUs, summing to 3.8 min.", "Together these used 76 vCPU-minutes."]}}